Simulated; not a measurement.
{"series": "Responses to fields and strains: Al0.67Sc0.33N with 3n Ca on cation sites and n anion vacancies, in a cell of 48 formula units, stress-free", "what_changes": "the number n", "about": "These values are gathered from the members' own records, and the series may have further members that aren't given here. A pair of members is compared in the methods that have both. The methods disagree on it if two put it in opposite orders, each by more than any stated margin, and it's otherwise too close to tell if one is within that margin. Signs are counted likewise. A percentage is null where the mean size is within the margin. Agreement between methods doesn't show that they're right.", "quantities": [{"quantity": "the wurtzite phase's static permittivity along c", "methods_and_checks": ["DFT, for one domain at 0 K, from structures that the learned potential PET-MAD proposed. Each functional has its own relaxations. Against measurements, the static permittivity of stress-free cells in r²SCAN+rVV10 had errors of −35 to +15% (9 values) in AlN and its alloys."], "members": [{"member": "n = 0 (Al32Sc16N48)", "r²SCAN+rVV10": 12.93, "r²SCAN": 12.89, "PBEsol": 13.91, "LDA": 13.76, "HSE06": 12.78}, {"member": "n = 1 (Al29Sc16Ca3N47)", "r²SCAN+rVV10": 13.95, "r²SCAN": 14.06, "PBEsol": 15.05, "LDA": 14.72, "HSE06": 13.87}, {"member": "n = 2 (Al26Sc16Ca6N46)", "note": "Its own record lists a doubt. The wurtzite phase's ions don't respond linearly to strains of ±0.5% in r²SCAN+rVV10, so its linear values may hold only for much smaller ones.", "r²SCAN+rVV10": 16.73, "r²SCAN": 16.08, "HSE06": 16.03}, {"member": "n = 3 (Al23Sc16Ca9N45)", "note": "No value in r²SCAN+rVV10. It had 1 of its 24 columns turn over."}], "agreement": {"margin": 0.05, "all methods": {"on_each_member's_sign": {"agree": 3, "disagree": 0}, "on_each_pair's_order": {"agree": 3, "disagree": 0}}, "r²SCAN against r²SCAN+rVV10": {"on_each_member's_sign": {"agree": 3, "disagree": 0}, "on_each_pair's_order": {"agree": 3, "disagree": 0}, "mean_difference": -0.193, "mean_absolute_difference_as_percent_of_the_mean_size": 1.8, "mean_absolute_difference_in_changes_between_members_as_percent_of_their_mean_size": 20.0}, "HSE06 against r²SCAN+rVV10": {"on_each_member's_sign": {"agree": 3, "disagree": 0}, "on_each_pair's_order": {"agree": 3, "disagree": 0}, "mean_difference": -0.31, "mean_absolute_difference_as_percent_of_the_mean_size": 2.1, "mean_absolute_difference_in_changes_between_members_as_percent_of_their_mean_size": 16.3}, "PBEsol against r²SCAN+rVV10": {"on_each_member's_sign": {"agree": 2, "disagree": 0}, "on_each_pair's_order": {"agree": 1, "disagree": 0}, "mean_difference": 1.04, "mean_absolute_difference_as_percent_of_the_mean_size": 7.7, "mean_absolute_difference_in_changes_between_members_as_percent_of_their_mean_size": 11.8}, "LDA against r²SCAN+rVV10": {"on_each_member's_sign": {"agree": 2, "disagree": 0}, "on_each_pair's_order": {"agree": 1, "disagree": 0}, "mean_difference": 0.8, "mean_absolute_difference_as_percent_of_the_mean_size": 6.0, "mean_absolute_difference_in_changes_between_members_as_percent_of_their_mean_size": 5.9}}}, {"quantity": "the wurtzite phase's e33, in C/m²", "methods_and_checks": ["DFT, for one domain at 0 K, from structures that the learned potential PET-MAD proposed. Each functional has its own relaxations. Against measurements, the constants e of stress-free cells in r²SCAN+rVV10 had errors of −13 to +24% (14 values) in AlN and its alloys."], "members": [{"member": "n = 0 (Al32Sc16N48)", "r²SCAN+rVV10": 2.52, "r²SCAN": 2.41, "PBEsol": 2.69, "LDA": 2.85, "HSE06": 2.53}, {"member": "n = 1 (Al29Sc16Ca3N47)", "r²SCAN+rVV10": 2.47, "r²SCAN": 2.43, "PBEsol": 2.64, "LDA": 2.72, "HSE06": 2.52}, {"member": "n = 2 (Al26Sc16Ca6N46)", "note": "Its own record lists a doubt. The wurtzite phase's ions don't respond linearly to strains of ±0.5% in r²SCAN+rVV10, so its linear values may hold only for much smaller ones.", "r²SCAN+rVV10": 3.11, "r²SCAN": 2.9, "HSE06": 3.03}, {"member": "n = 3 (Al23Sc16Ca9N45)", "note": "No value in r²SCAN+rVV10. It had 1 of its 24 columns turn over."}], "agreement": {"margin": 0.015, "all methods": {"on_each_member's_sign": {"agree": 3, "disagree": 0}, "on_each_pair's_order": {"agree": 2, "disagree": 1}}, "r²SCAN against r²SCAN+rVV10": {"on_each_member's_sign": {"agree": 3, "disagree": 0}, "on_each_pair's_order": {"agree": 2, "disagree": 1}, "mean_difference": -0.12, "mean_absolute_difference_as_percent_of_the_mean_size": 4.4, "mean_absolute_difference_in_changes_between_members_as_percent_of_their_mean_size": 26.6}, "HSE06 against r²SCAN+rVV10": {"on_each_member's_sign": {"agree": 3, "disagree": 0}, "on_each_pair's_order": {"agree": 2, "disagree": 0, "too_close_to_tell": 1}, "mean_difference": -0.00667, "mean_absolute_difference_as_percent_of_the_mean_size": 1.7, "mean_absolute_difference_in_changes_between_members_as_percent_of_their_mean_size": 20.3}, "PBEsol against r²SCAN+rVV10": {"on_each_member's_sign": {"agree": 2, "disagree": 0}, "on_each_pair's_order": {"agree": 1, "disagree": 0}, "mean_difference": 0.17, "mean_absolute_difference_as_percent_of_the_mean_size": 6.8, "mean_absolute_difference_in_changes_between_members_as_percent_of_their_mean_size": 0.0}, "LDA against r²SCAN+rVV10": {"on_each_member's_sign": {"agree": 2, "disagree": 0}, "on_each_pair's_order": {"agree": 1, "disagree": 0}, "mean_difference": 0.29, "mean_absolute_difference_as_percent_of_the_mean_size": 11.6, "mean_absolute_difference_in_changes_between_members_as_percent_of_their_mean_size": 160.0}}}, {"quantity": "the wurtzite phase's d33 with its plane clamped, in pm/V", "methods_and_checks": ["DFT, for one domain at 0 K, from structures that the learned potential PET-MAD proposed. Each functional has its own relaxations. Against measurements, the constants d of stress-free cells in r²SCAN+rVV10 had errors of −22 to +28% (9 values) in AlN and its alloys."], "members": [{"member": "n = 0 (Al32Sc16N48)", "r²SCAN+rVV10": 12.06, "r²SCAN": 11.32, "PBEsol": 14.52, "LDA": 15.29, "HSE06": 12.17}, {"member": "n = 1 (Al29Sc16Ca3N47)", "r²SCAN+rVV10": 12.32, "r²SCAN": 12.19, "PBEsol": 14.74, "LDA": 14.57, "HSE06": 12.85}, {"member": "n = 2 (Al26Sc16Ca6N46)", "note": "Its own record lists a doubt. The wurtzite phase's ions don't respond linearly to strains of ±0.5% in r²SCAN+rVV10, so its linear values may hold only for much smaller ones.", "r²SCAN+rVV10": 21.22, "r²SCAN": 19.19, "HSE06": 20.88}, {"member": "n = 3 (Al23Sc16Ca9N45)", "note": "No value in r²SCAN+rVV10. It had 1 of its 24 columns turn over."}], "agreement": {"margin": 0.05, "all methods": {"on_each_member's_sign": {"agree": 3, "disagree": 0}, "on_each_pair's_order": {"agree": 2, "disagree": 1}}, "r²SCAN against r²SCAN+rVV10": {"on_each_member's_sign": {"agree": 3, "disagree": 0}, "on_each_pair's_order": {"agree": 3, "disagree": 0}, "mean_difference": -0.967, "mean_absolute_difference_as_percent_of_the_mean_size": 6.4, "mean_absolute_difference_in_changes_between_members_as_percent_of_their_mean_size": 20.7}, "HSE06 against r²SCAN+rVV10": {"on_each_member's_sign": {"agree": 3, "disagree": 0}, "on_each_pair's_order": {"agree": 3, "disagree": 0}, "mean_difference": 0.1, "mean_absolute_difference_as_percent_of_the_mean_size": 2.1, "mean_absolute_difference_in_changes_between_members_as_percent_of_their_mean_size": 9.5}, "PBEsol against r²SCAN+rVV10": {"on_each_member's_sign": {"agree": 2, "disagree": 0}, "on_each_pair's_order": {"agree": 1, "disagree": 0}, "mean_difference": 2.44, "mean_absolute_difference_as_percent_of_the_mean_size": 20.0, "mean_absolute_difference_in_changes_between_members_as_percent_of_their_mean_size": 15.4}, "LDA against r²SCAN+rVV10": {"on_each_member's_sign": {"agree": 2, "disagree": 0}, "on_each_pair's_order": {"agree": 0, "disagree": 1}, "mean_difference": 2.74, "mean_absolute_difference_as_percent_of_the_mean_size": 22.5, "mean_absolute_difference_in_changes_between_members_as_percent_of_their_mean_size": 376.9}}}, {"quantity": "the wurtzite phase's thickness coupling kt², in %", "methods_and_checks": ["DFT, for one domain at 0 K, from structures that the learned potential PET-MAD proposed. Each functional has its own relaxations. Against measurements, the coupling of stress-free cells in r²SCAN+rVV10 had errors of −4 to +94% (7 values) in AlN and its alloys."], "members": [{"member": "n = 0 (Al32Sc16N48)", "r²SCAN+rVV10": 21.0, "r²SCAN": 19.3, "PBEsol": 24.0, "LDA": 26.4, "HSE06": 21.4}, {"member": "n = 1 (Al29Sc16Ca3N47)", "r²SCAN+rVV10": 19.8, "r²SCAN": 19.2, "PBEsol": 22.6, "LDA": 23.3, "HSE06": 20.9}, {"member": "n = 2 (Al26Sc16Ca6N46)", "note": "Its own record lists a doubt. The wurtzite phase's ions don't respond linearly to strains of ±0.5% in r²SCAN+rVV10, so its linear values may hold only for much smaller ones.", "r²SCAN+rVV10": 30.8, "r²SCAN": 28.1, "HSE06": 30.9}, {"member": "n = 3 (Al23Sc16Ca9N45)", "note": "No value in r²SCAN+rVV10. It had 1 of its 24 columns turn over."}], "agreement": {"margin": 0.15, "all methods": {"on_each_member's_sign": {"agree": 3, "disagree": 0}, "on_each_pair's_order": {"agree": 2, "disagree": 0, "too_close_to_tell": 1}}, "r²SCAN against r²SCAN+rVV10": {"on_each_member's_sign": {"agree": 3, "disagree": 0}, "on_each_pair's_order": {"agree": 2, "disagree": 0, "too_close_to_tell": 1}, "mean_difference": -1.67, "mean_absolute_difference_as_percent_of_the_mean_size": 7.0, "mean_absolute_difference_in_changes_between_members_as_percent_of_their_mean_size": 19.1}, "HSE06 against r²SCAN+rVV10": {"on_each_member's_sign": {"agree": 3, "disagree": 0}, "on_each_pair's_order": {"agree": 3, "disagree": 0}, "mean_difference": 0.533, "mean_absolute_difference_as_percent_of_the_mean_size": 2.2, "mean_absolute_difference_in_changes_between_members_as_percent_of_their_mean_size": 9.1}, "PBEsol against r²SCAN+rVV10": {"on_each_member's_sign": {"agree": 2, "disagree": 0}, "on_each_pair's_order": {"agree": 1, "disagree": 0}, "mean_difference": 2.9, "mean_absolute_difference_as_percent_of_the_mean_size": 14.2, "mean_absolute_difference_in_changes_between_members_as_percent_of_their_mean_size": 16.7}, "LDA against r²SCAN+rVV10": {"on_each_member's_sign": {"agree": 2, "disagree": 0}, "on_each_pair's_order": {"agree": 1, "disagree": 0}, "mean_difference": 4.45, "mean_absolute_difference_as_percent_of_the_mean_size": 21.8, "mean_absolute_difference_in_changes_between_members_as_percent_of_their_mean_size": 158.3}}}, {"quantity": "the wurtzite phase's C33, in GPa", "methods_and_checks": ["DFT, for one domain at 0 K, from structures that the learned potential PET-MAD proposed. Each functional has its own relaxations. Against measurements, the stiffness of stress-free cells in r²SCAN+rVV10 had errors of −16 to +14% (19 values) in AlN and its alloys."], "members": [{"member": "n = 0 (Al32Sc16N48)", "r²SCAN+rVV10": 209.0, "r²SCAN": 213.0, "PBEsol": 185.0, "LDA": 187.0, "HSE06": 208.0}, {"member": "n = 1 (Al29Sc16Ca3N47)", "r²SCAN+rVV10": 201.0, "r²SCAN": 200.0, "PBEsol": 179.0, "LDA": 187.0, "HSE06": 196.0}, {"member": "n = 2 (Al26Sc16Ca6N46)", "note": "Its own record lists a doubt. The wurtzite phase's ions don't respond linearly to strains of ±0.5% in r²SCAN+rVV10, so its linear values may hold only for much smaller ones.", "r²SCAN+rVV10": 147.0, "r²SCAN": 151.0, "HSE06": 145.0}, {"member": "n = 3 (Al23Sc16Ca9N45)", "note": "No value in r²SCAN+rVV10. It had 1 of its 24 columns turn over."}], "agreement": {"margin": 1.5, "all methods": {"on_each_member's_sign": {"agree": 3, "disagree": 0}, "on_each_pair's_order": {"agree": 2, "disagree": 0, "too_close_to_tell": 1}}, "r²SCAN against r²SCAN+rVV10": {"on_each_member's_sign": {"agree": 3, "disagree": 0}, "on_each_pair's_order": {"agree": 3, "disagree": 0}, "mean_difference": 2.33, "mean_absolute_difference_as_percent_of_the_mean_size": 1.6, "mean_absolute_difference_in_changes_between_members_as_percent_of_their_mean_size": 8.1}, "HSE06 against r²SCAN+rVV10": {"on_each_member's_sign": {"agree": 3, "disagree": 0}, "on_each_pair's_order": {"agree": 3, "disagree": 0}, "mean_difference": -2.67, "mean_absolute_difference_as_percent_of_the_mean_size": 1.4, "mean_absolute_difference_in_changes_between_members_as_percent_of_their_mean_size": 6.5}, "PBEsol against r²SCAN+rVV10": {"on_each_member's_sign": {"agree": 2, "disagree": 0}, "on_each_pair's_order": {"agree": 1, "disagree": 0}, "mean_difference": -23.0, "mean_absolute_difference_as_percent_of_the_mean_size": 11.2, "mean_absolute_difference_in_changes_between_members_as_percent_of_their_mean_size": 25.0}, "LDA against r²SCAN+rVV10": {"on_each_member's_sign": {"agree": 2, "disagree": 0}, "on_each_pair's_order": {"agree": 0, "disagree": 0, "too_close_to_tell": 1}, "mean_difference": -18.0, "mean_absolute_difference_as_percent_of_the_mean_size": 8.8, "mean_absolute_difference_in_changes_between_members_as_percent_of_their_mean_size": 100.0}}}]}